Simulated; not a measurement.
{"formula": "Nb4FeSi", "space_group": "P4/mcc", "property": "Bader charges", "method": {"name": "r²SCAN, with Bader's analysis of the density", "program": "our DFT code", "known_error": "In our tests on over 100 crystals, our DFT code's and VASP's mean charges of an element differed by 0.01 e in the median, and by about 0.3 e at most, in perchlorates, where our DFT code's match a calculation with all the electrons."}, "notes": ["A Bader charge is not an oxidation state: in a salt it's usually smaller, and in an alloy it also counts how the atoms share the space.", "Our own script averages the atoms' charges, and gives any maximum of the density on a bond between two like atoms of a non-metal or metalloid to those atoms.", "Electrons between the atoms, as in an electride, count as an atom's unless the density has a maximum there.", "The remaining notes are on the crystal's structure and ground state.", "A real form can lie above another if it is made at high pressure or temperature. DFT can also misrank two forms, as r²SCAN puts rutile above anatase, and hcp Co above bcc.", "r²SCAN puts the magnetic metals Cr, Fe and Co too low in energy beside many of their compounds, so one that has been made can seem unstable, most of all where that element is among its competing phases.", "r²SCAN can give a metal moments that are too large, or that the real one lacks, and can choose the wrong order."], "structure": {"cell": {"a": 6.244, "c": 4.981}, "sites": [["Nb", "8m", 0.1557, 0.3354, 0], ["Fe", "2a", 0, 0, 0.25], ["Si", "2c", 0.5, 0.5, 0.25]], "relaxed_in": "r²SCAN", "starting_structure": "a calculated one from the Materials Project"}, "values": {"mean_charges_e": {"Nb": 0.59, "Fe": -1.13, "Si": -1.24}, "mean_basin_volumes_Å3": {"Nb": 16.3, "Fe": 14.8, "Si": 16.9}}, "ground_state": {"method": "r²SCAN", "program": "our DFT code", "energy_above_hull_meV_per_atom": 79, "magnetic_order": "antiferromagnetic"}, "notes_on_the_results": {"notes": ["The remaining notes are on the crystal's structure and ground state.", "Another structure of this formula, one from Alexandria in space group I422, lies 61 meV per atom below the crystal."]}, "run_times": {"this_property": ["Our DFT code, r²SCAN single point with Bader charges (24 atoms, 224 k-points, spin-polarised): 60 s on 16 vCPUs (AMD EPYC)."]}}